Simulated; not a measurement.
{"formula": "AgPd(CO3)2", "space_group": "P-1", "property": "band gap and magnetic moments under pressure", "method": {"name": "r²SCAN, from cells of slightly less and more volume with the shape and atoms relaxed, at 0 K", "program": "dft", "known_error": "In our tests of r²SCAN on nine mostly stiff crystals without moments, the gap's dE/d ln V was on average 1.0 eV from the measured one and its dE/dP 7 meV per GPa, though a soft crystal's error per GPa can be many times that, and those tests say nothing of a magnet's slopes."}, "notes": ["The remaining notes are on the crystal's structure and ground state.", "r²SCAN can choose the wrong magnetic order, or give one to a crystal that really has none."], "caution": "The crystal's structure or ground state is in some doubt; see the notes after the results.", "values": {"gap_slope_with_pressure_meV_per_GPa": -32.1, "gap_slope_with_log_volume_eV": 2.39, "least_direct_gap_slope_with_log_volume_eV": 2.18, "log_moment_slope_with_log_volume": -0.15, "hydrostatic_bulk_modulus_GPa": 74.4}, "structure": {"cell": {"a": 4.706, "b": 4.871, "c": 6.176, "alpha": 90.59, "beta": 111.68, "gamma": 118.52}, "sites": [["Ag", "1a", 0, 0, 0], ["Pd", "1g", 0, 0.5, 0.5], ["C", "2i", 0.4827, 0.2512, 0.7128], ["O", "2i", 0.2176, 0.2694, 0.7149], ["O", "2i", 0.2491, 0.4922, 0.2918], ["O", "2i", 0.4815, 0.9921, 0.7298]], "relaxed_in": "r²SCAN", "starting_structure": "a calculated one from the Alexandria database"}, "ground_state": {"method": "r²SCAN", "program": "dft", "energy_above_hull_meV_per_atom": 34, "band_gap_eV": 0.7, "magnetic_order": "antiferromagnetic", "kind_of_order_is_decided_in_this_method": false}, "notes_on_the_results": {"notes": ["With 2% less and more volume (steps of 0.02 in ln V), and the shape and atoms relaxed, in the same magnetic order, the pressure changes by +1.58 and −1.39 GPa, which is a bulk modulus of 74.4 GPa. Each 1% of volume changes a by 0.07%, b by 0.08% and c by 0.69%, and the angles too.", "The r²SCAN gap changes by −46 meV when squeezed and by +49 meV when stretched, so dE/d ln V is 2.39 eV and dE/dP is −32.1 meV per GPa.", "The least direct gap changes by −41 meV when squeezed and by +46 meV when stretched, so its dE/d ln V is 2.18 eV and its dE/dP is −29.3 meV per GPa.", "The integral of the spin density's size, which is 0.11 μB per atom, changes by +0.33% when squeezed and by −0.27% when stretched, so d ln m/d ln V is −0.15.", "The remaining notes are on the crystal's structure and ground state.", "The crystal's relaxation began in space group R-3 with 10 atoms in the primitive cell, and didn't keep that symmetry.", "The magnetic order is undecided, since the lowest states are too close to rank with confidence.", "Without a U, the gap in r²SCAN of a compound with moments on an open d shell can be several times too narrow."]}, "run_times": {"this_property": ["r²SCAN relaxation in a fixed cell, 9 runs (20 atoms, 160 k-points, spin-polarised): from 20 s (5 steps) to 45 s (6 steps) on 16 vCPUs (AMD EPYC), summing to 4.2 min.", "r²SCAN single point with band energies, 3 runs (20 atoms, 160 k-points, bands at 97 k-points, spin-polarised): 14 to 26 s each on 16 vCPUs (AMD EPYC), summing to 59 s.", "Together these used 82 vCPU-minutes."]}}